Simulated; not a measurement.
{"formula": "C9H4BrN3S2", "space_group": "P2_1/c", "property": "electric field gradients and quadrupole couplings", "method": {"name": "r²SCAN+rVV10", "program": "dft", "known_error": "In our tests on 74 crystals, 83 quadrupole couplings of various elements lay typically 10% from the measured ones, and within 25% four times in five, though small ones can be far off."}, "notes": ["The gradients are for atoms at rest. Vzz is the tensor's principal value of largest size. A coupling is the size of eQVzz/h, for the isotope's tabulated quadrupole moment Q (Stone, IAEA, INDC(NDS)-0833, 2021). A site's number counts its element's sites in the structure's order.", "Our tests had no ²H, and no ¹⁴N in a molecule. Where water or a CH₃, NH₃ or NH₄ group turns, a measured coupling is an average, and can be far smaller."], "caution": "Some of these results are doubtful; see the notes after them.", "structure": {"cell": {"a": 4.546, "b": 20.613, "c": 10.368, "beta": 90.7}, "sites": [["C", "4e", 0.0014, 0.0225, 0.2879], ["C", "4e", 0.0636, 0.5849, 0.6916], ["C", "4e", 0.0792, 0.0227, 0.8076], ["C", "4e", 0.2118, 0.0044, 0.377], ["C", "4e", 0.244, 0.2478, 0.6199], ["C", "4e", 0.2765, 0.5994, 0.7903], ["C", "4e", 0.3787, 0.2369, 0.2353], ["C", "4e", 0.432, 0.7137, 0.7197], ["C", "4e", 0.4275, 0.6606, 0.8009], ["H", "4e", 0.0892, 0.2233, 0.0646], ["H", "4e", 0.2855, 0.0376, 0.4518], ["H", "4e", 0.3064, 0.7159, 0.6306], ["H", "4e", 0.3378, 0.1921, 0.2861], ["N", "4e", 0.0283, 0.1225, 0.9065], ["N", "4e", 0.2769, 0.0151, 0.9033], ["N", "4e", 0.3416, 0.5545, 0.878], ["S", "4e", 0.2728, 0.0817, 0.9856], ["S", "4e", 0.3442, 0.1729, 0.5663], ["Br", "4e", 0.1732, 0.6053, 0.2113]], "relaxed_in": "r²SCAN+rVV10", "starting_structure": "a measured one from the Crystallography Open Database"}, "values": {"sites": {"C1": {"Vzz_1e21_V_per_m2": 2.84, "asymmetry": 0.92}, "C2": {"Vzz_1e21_V_per_m2": -1.84, "asymmetry": 0.64}, "C3": {"Vzz_1e21_V_per_m2": -2.02, "asymmetry": 0.98}, "C4": {"Vzz_1e21_V_per_m2": 2.71, "asymmetry": 0.94}, "C5": {"Vzz_1e21_V_per_m2": -2.42, "asymmetry": 0.23}, "C6": {"Vzz_1e21_V_per_m2": 2.3, "asymmetry": 0.32}, "C7": {"Vzz_1e21_V_per_m2": 2.21, "asymmetry": 0.18}, "C8": {"Vzz_1e21_V_per_m2": 2.52, "asymmetry": 0.24}, "C9": {"Vzz_1e21_V_per_m2": -1.96, "asymmetry": 0.63}, "H1": {"Vzz_1e21_V_per_m2": 2.9, "asymmetry": 0.08, "isotope": "2H", "quadrupole_coupling_size_MHz": 0.2, "highest_NQR_line_MHz": 0.154}, "H2": {"Vzz_1e21_V_per_m2": 2.69, "asymmetry": 0.08, "isotope": "2H", "quadrupole_coupling_size_MHz": 0.186, "highest_NQR_line_MHz": 0.143}, "H3": {"Vzz_1e21_V_per_m2": 2.92, "asymmetry": 0.05, "isotope": "2H", "quadrupole_coupling_size_MHz": 0.202, "highest_NQR_line_MHz": 0.154}, "H4": {"Vzz_1e21_V_per_m2": 2.91, "asymmetry": 0.05, "isotope": "2H", "quadrupole_coupling_size_MHz": 0.201, "highest_NQR_line_MHz": 0.154}, "N1": {"Vzz_1e21_V_per_m2": -7.79, "asymmetry": 0.1, "isotope": "14N", "quadrupole_coupling_size_MHz": 3.85, "highest_NQR_line_MHz": 2.98}, "N2": {"Vzz_1e21_V_per_m2": -7.17, "asymmetry": 0.31, "isotope": "14N", "quadrupole_coupling_size_MHz": 3.55, "highest_NQR_line_MHz": 2.94}, "N3": {"Vzz_1e21_V_per_m2": -9.11, "asymmetry": 0.08, "isotope": "14N", "quadrupole_coupling_size_MHz": 4.5, "highest_NQR_line_MHz": 3.47}, "S1": {"Vzz_1e21_V_per_m2": 19.6, "asymmetry": 0.01, "isotope": "33S", "quadrupole_coupling_size_MHz": 32.9, "highest_NQR_line_MHz": 16.4}, "S2": {"Vzz_1e21_V_per_m2": 15.9, "asymmetry": 0.46, "isotope": "33S", "quadrupole_coupling_size_MHz": 26.7, "highest_NQR_line_MHz": 13.8}, "Br": {"Vzz_1e21_V_per_m2": 76.4, "asymmetry": 0.13, "Vzz_axis": "towards a neighbouring C", "isotope": "79Br", "quadrupole_coupling_size_MHz": 570, "highest_NQR_line_MHz": 286}}}, "ground_state": {"method": "r²SCAN+rVV10", "program": "dft", "energy_above_hull_meV_per_atom": 338, "magnetic_order": "none"}, "notes_on_the_results": {"notes": ["Among the atoms of Br, Vzz lies along 2 different directions.", "By Löwdin's projections, Br's p orbital along the axis of Vzz holds 1.18 electrons, and the two across it 1.93 each on average. These counts move charge from anions to cations, so they compare only between sites with like neighbours, and to about 0.03 electron. In our tests such counts followed large changes of a gradient, but not always those of about 10%.", "Where the asymmetry is near 1, Vzz's sign and axis say little.", "The remaining notes are on the crystal's structure and ground state.", "Its volume ends 6% smaller than in the measured structure from which it began. The calculation leaves out thermal and zero-point expansion.", "In our tests on crystals of molecules, so narrow a gap in r²SCAN+rVV10 was typically 25 to 40% narrower than HSE06's, which may itself be too narrow."]}, "run_times": {"this_property": ["r²SCAN+rVV10 single point with electric field gradients (76 atoms, 40 k-points): 61 s on 16 vCPUs (Intel Xeon).", "r²SCAN+rVV10 single point (76 atoms, 40 k-points): 2.1 min on 16 vCPUs (Intel Xeon).", "Together these used 50 vCPU-minutes."]}}